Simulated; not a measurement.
{"formula": "InIBr2", "space_group": "P-1", "property": "spin–orbit splittings at the band edges", "method": {"name": "r²SCAN with spin–orbit coupling", "program": "dft", "known_error": "In our tests on 11 semiconductors with no atom heavier than tellurium, r²SCAN's split-off energies were typically 5% under the measured ones (in Carrier and Wei, arXiv:cond-mat/0403409), while its gaps are usually too narrow, and its spin splittings have had only one test against measurement (Sakano et al., arXiv:1205.3005)."}, "notes": ["The bands, and so the gap, were made self-consistent with spin–orbit coupling, with no atom moved.", "The crystal has an inversion, which with time reversal keeps every level twofold, so no band's spins are split.", "Coordinates of k are in the reciprocal axes of the conventional cell.", "The remaining notes are on the crystal's structure and ground state.", "The gap of a halide in r²SCAN+rVV10 is typically 25 to 35% too narrow, by our tests."], "structure": {"cell": {"a": 6.757, "b": 6.998, "c": 7.004, "alpha": 70.41, "beta": 80.72, "gamma": 61.14}, "sites": [["In", "2i", 0.1677, 0.1655, -0.0024], ["I", "2i", 0.169, 0.4121, 0.255], ["Br", "2i", 0.1486, 0.9341, 0.7651], ["Br", "2i", 0.493, 0.7785, 0.2369]], "relaxed_in": "r²SCAN+rVV10", "starting_structure": "a calculated one from the Alexandria database"}, "values": {"r²SCAN_gap_without_the_coupling_eV": 2.28, "r²SCAN_gap_with_the_coupling_eV": 2.2, "valence_top_at": "zone-boundary point k = (0.5, 0, 0)", "conduction_bottom_at": "zone-boundary point k = (0.5, 0.5, 0.5)", "valence_spin_splitting_meV": 0, "valence_spin_splitting_coefficient_α_eV_Å": 0, "conduction_spin_splitting_meV": 0, "conduction_spin_splitting_coefficient_α_eV_Å": 0}, "ground_state": {"method": "r²SCAN+rVV10", "program": "dft", "energy_above_hull_meV_per_atom": 5, "magnetic_order": "none"}, "notes_on_the_results": {"notes": ["Without the coupling, neither edge is a threefold level that lies clear of the other bands, so no split-off energy is given."]}, "run_times": {"this_property": ["r²SCAN single point (8 atoms, 48 k-points): 7 s on 4 vCPUs (AMD EPYC).", "r²SCAN single point (8 atoms, 180 k-points): 12 s on 16 vCPUs (Intel Xeon).", "r²SCAN single point with band energies (8 atoms, 48 k-points, bands at 154 k-points): 11 s on 16 vCPUs (Intel Xeon).", "r²SCAN single point with band energies (8 atoms, 48 k-points, bands at 29 k-points): 21 s on 4 vCPUs (Intel Xeon).", "r²SCAN+SOC single point with band energies (8 atoms, 48 k-points, with a search for the band edges over many further k-points): 9 s on 16 vCPUs (AMD EPYC).", "Together these used 10 vCPU-minutes."]}}